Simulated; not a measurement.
{"material": "amorphous SiO₂/largely crystalline HfO₂ with an oxide layer of 50% Ga and 50% Sr", "family": "dipole layers between amorphous silica and largely crystalline hafnia", "design": {"dopant": "Sr", "codopant": "Ga", "share": 50}, "added_cations_1e14_per_cm2": {"Ga": 3.63, "Sr": 3.63}, "method": "Learned potentials made this structure. NEP89 quenched the two films, and PET-MAD relaxed them, and then, with every mass set to 25 u, melted the middle of the stack at 5000 K, held it at 3200 K for 4.5 ps, cooled it to 1400 K in 9 ps and then to 100 K, and relaxed it. r²SCAN at 500 eV (PAW, Γ point, dipole correction) then relaxed it for up to 12 steps, towards 0.12 eV/Å. Atoms tagged 0 stayed where the potentials put them, and those tagged 2 moved as one body. The undoped stacks' and crystalline oxides' values were calculated beforehand in the DFT code, with the same PAW files. A threshold shift is the vacuum step of a blank, which is the same stack with a layer of HfO₂, less this stack's.", "check_against_measurements": "This method missed its check: for six elements, differences between mean shifts were 0.32 V off, where 0.25 was allowed and predicting no change gives 0.44. That supports a large change's direction, and not its size. The other quantities are unchecked. No measured shift was compared for Ga. Measured with Sr alone, in other stacks: the most negative of five caps of unknown dose (Kirsch et al., Applied Physics Letters, 2008), whose shifts were 0.25 to 0.6 V in size (Sivasubramani et al., VLSI Symposium 2007).", "limits": "There is no silicon channel, gate metal or fixed charge, and the layer was put at the interface by hand. The potentials have no explicit long-range electrostatics. PET-MAD's energies favour large dipoles more than r²SCAN's do, so it probably exaggerates differences between layers. The slab's free faces can set its gap. The melt's height is fixed by an assumed volume for each oxide, which the added thickness mostly repeats.", "note": "This is one small glass. Its step scatters from glass to glass by 0.6 to 1.2 V, depending on the layer, so only the mean of many is a prediction. A state's shares are as the DFT code divides it among the atoms, and another division would give other shares.", "zero_of_the_shifts": "The blank only adds HfO₂ to HfO₂, which should shift nothing, yet its vacuum step lies 0.26 ± 0.05 V from that of the stack with no layer, for an unknown cause. So the zero of these shifts is unsure by about that much, and those from the blank were mostly more negative than the measured ones.", "threshold_shift_of_all_cells_V": {"mean": -0.615, "standard_error": 0.08, "cells": 128, "mean_from_the_stack_with_no_layer": -0.35}, "r2SCAN": {"vacuum_step_hafnia_less_silica_eV": -0.757, "slab_gap_eV": 4.014, "highest_filled_state_shares": {"Si": 0.02, "O": 0.94, "Hf": 0.0, "Ga": 0.02, "Sr": 0.01}, "lowest_empty_state_shares": {"Si": 0.03, "O": 0.6, "Hf": 0.12, "Ga": 0.15, "Sr": 0.1}, "threshold_shift_V": -0.771, "largest_force_left_eV_per_angstrom": 0.073, "dopants": {"Ga": {"effective_coordination_number": 3.86, "oxygen_bond_angstrom": 1.864, "share_of_its_oxygens_on_Si": 0.23, "share_of_its_oxygens_on_Hf": 0.54}, "Sr": {"effective_coordination_number": 4.63, "oxygen_bond_angstrom": 2.531, "share_of_its_oxygens_on_Si": 0.25, "share_of_its_oxygens_on_Hf": 0.69}}, "Si_O_Si_bridges": 45, "oxygens_on_one_Si": 6, "O_O_bonds": 0}, "structure_from_the_learned_potentials": {"cell_angstrom": [10.5, 10.5, 29.0], "elements": "Si O O O O O O O O O Si O Si O O Si Si Si O O O O Si O O O O O Si O O Si O O O Si Si O O O O O O O O Si O Si O O Si Si Si O Si Si Si Si O O Si O O Si O O O Si O O Si O O O Hf Hf Hf O O Hf Hf O O O O Hf O O O Hf O O Hf O O O Hf O O Hf Hf Hf O Hf O O O O Hf O Hf O O O Hf Hf O O O O Hf O Hf O Hf O O O O Hf O O O O O O O Hf O O O O Hf Hf O Ga Sr Sr O Ga O O O O O O Ga O Ga Sr Sr O", "tags": "101111111000101100001001001001001111110001001000101111111000110011000111211211111111222211121212121221211221222221112122212122121222112111211222111111111111111111", "positions_angstrom": [[6.735, 4.257, 12.948], [1.604, 3.578, 8.661], [8.932, 1.744, 9.577], [0.436, 2.98, 10.901], [7.58, 5.416, 12.104], [8.056, 9.756, 9.951], [7.009, 0.038, 12.392], [4.065, 6.139, 10.842], [5.439, 9.362, 10.578], [5.848, 6.997, 9.024], [1.526, 3.075, 7.128], [8.261, 9.441, 5.397], [10.256, 1.595, 10.458], [1.726, 1.472, 7.063], [9.767, 6.931, 11.928], [0.499, 7.97, 11.821], [8.939, 3.014, 6.043], [4.393, 4.19, 7.07], [9.164, 0.213, 7.52], [5.529, 4.785, 6.012], [3.751, 2.428, 13.314], [5.599, 0.946, 6.225], [9.341, 0.075, 5.902], [0.239, 9.1, 12.948], [7.541, 5.536, 7.581], [2.897, 3.779, 6.464], [2.377, 1.556, 15.346], [0.413, 10.182, 5.64], [8.28, 0.438, 8.84], [1.926, 7.267, 12.218], [4.138, 5.215, 8.303], [7.196, 8.347, 6.029], [1.604, 5.287, 10.627], [7.328, 8.047, 11.846], [0.78, 0.705, 9.605], [0.214, 0.209, 13.011], [1.426, 9.739, 9.49], [5.49, 3.814, 11.954], [1.435, 9.415, 7.88], [3.192, 10.084, 5.992], [8.231, 4.339, 5.34], [9.844, 0.739, 11.747], [5.116, 2.912, 7.766], [6.744, 0.899, 8.555], [8.309, 6.68, 9.821], [7.1, 5.345, 6.022], [7.702, 2.66, 7.067], [7.386, 6.855, 8.525], [2.869, 9.941, 10.222], [7.171, 6.848, 5.341], [1.71, 3.72, 10.238], [4.371, 6.466, 9.28], [2.977, 1.137, 13.884], [7.807, 3.018, 13.148], [4.183, 9.288, 9.559], [8.224, 6.727, 11.449], [6.97, 9.496, 11.157], [1.708, 10.411, 6.624], [7.702, 8.119, 7.558], [9.097, 1.572, 5.251], [3.927, 3.568, 12.199], [3.089, 4.874, 12.808], [4.488, 10.1, 8.221], [6.295, 1.896, 7.364], [0.6, 8.62, 10.329], [1.717, 0.787, 12.914], [5.653, 8.899, 6.047], [4.717, 10.113, 6.612], [10.487, 3.394, 6.554], [3.13, 3.17, 10.83], [2.664, 5.958, 11.656], [3.566, 7.845, 9.053], [4.725, 5.987, 23.749], [8.975, 6.018, 19.911], [2.573, 7.644, 19.703], [6.163, 9.49, 22.222], [10.249, 2.703, 18.284], [1.18, 4.297, 18.034], [9.682, 9.501, 16.375], [7.907, 0.778, 19.677], [2.971, 10.293, 16.273], [3.02, 6.158, 15.998], [4.013, 0.832, 17.935], [6.469, 5.986, 20.101], [2.283, 5.989, 23.697], [0.913, 2.489, 22.217], [9.975, 9.489, 23.748], [5.049, 0.74, 21.931], [3.823, 3.809, 17.742], [5.22, 2.496, 18.451], [1.2, 9.517, 20.093], [10.298, 7.739, 21.934], [5.387, 9.616, 18.344], [5.05, 7.738, 21.935], [6.446, 7.928, 18.124], [10.299, 4.24, 21.933], [10.403, 9.481, 18.399], [2.283, 2.49, 23.69], [7.58, 7.174, 15.42], [8.829, 4.238, 23.326], [6.166, 2.489, 22.227], [7.673, 4.362, 19.595], [9.975, 5.988, 23.748], [7.715, 7.704, 19.65], [1.772, 8.959, 15.596], [5.049, 4.238, 21.934], [2.324, 0.737, 21.735], [9.201, 7.686, 18.096], [0.914, 5.99, 22.222], [2.283, 9.493, 23.695], [3.577, 4.237, 23.323], [7.534, 2.492, 23.704], [7.577, 4.234, 21.742], [6.459, 9.549, 20.147], [2.681, 4.232, 19.445], [10.4, 6.009, 18.468], [7.576, 0.744, 21.742], [9.389, 0.786, 18.168], [7.576, 7.739, 21.741], [4.724, 9.488, 23.746], [3.577, 0.737, 23.32], [8.894, 2.625, 19.792], [6.163, 5.988, 22.224], [6.539, 3.997, 17.906], [3.578, 7.737, 23.324], [7.534, 9.492, 23.695], [9.834, 2.471, 16.31], [2.327, 4.24, 21.736], [1.194, 2.338, 19.837], [8.828, 7.738, 23.324], [9.977, 2.488, 23.746], [10.298, 0.738, 21.93], [9.74, 0.81, 14.134], [3.64, 6.052, 19.276], [4.724, 2.486, 23.749], [3.741, 2.48, 19.898], [1.52, 0.272, 17.848], [2.569, 0.722, 19.558], [7.534, 5.99, 23.697], [6.409, 2.538, 20.116], [1.189, 5.968, 20.087], [2.326, 7.738, 21.74], [0.914, 9.489, 22.221], [8.829, 0.738, 23.325], [8.947, 9.48, 19.832], [9.149, 0.758, 15.984], [8.224, 4.484, 15.694], [2.322, 3.962, 15.766], [9.142, 4.449, 18.013], [7.899, 1.245, 13.498], [3.729, 9.301, 19.492], [7.44, 0.675, 15.203], [3.936, 10.427, 14.309], [6.248, 4.731, 14.381], [1.317, 7.722, 18.098], [6.563, 0.801, 18.153], [1.668, 7.27, 16.145], [10.456, 6.427, 16.182], [9.057, 7.772, 16.148], [5.14, 6.025, 17.127], [6.114, 9.104, 14.576], [4.584, 9.081, 16.572]]}, "structure_after_r2SCAN": {"cell_angstrom": [10.5, 10.5, 29.0], "elements": "Si O O O O O O O O O Si O Si O O Si Si Si O O O O Si O O O O O Si O O Si O O O Si Si O O O O O O O O Si O Si O O Si Si Si O Si Si Si Si O O Si O O Si O O O Si O O Si O O O Hf Hf Hf O O Hf Hf O O O O Hf O O O Hf O O Hf O O O Hf O O Hf Hf Hf O Hf O O O O Hf O Hf O O O Hf Hf O O O O Hf O Hf O Hf O O O O Hf O O O O O O O Hf O O O O Hf Hf O Ga Sr Sr O Ga O O O O O O Ga O Ga Sr Sr O", "tags": "101111111000101100001001001001001111110001001000101111111000110011000111211211111111222211121212121221211221222221112122212122121222112111211222111111111111111111", "positions_angstrom": [[6.775, 4.167, 12.834], [1.604, 3.578, 8.661], [8.929, 1.735, 9.592], [0.439, 2.949, 10.91], [7.609, 5.347, 12.012], [8.048, 9.758, 9.956], [6.979, -0.049, 12.433], [4.068, 6.15, 10.838], [5.436, 9.328, 10.578], [5.848, 6.997, 9.024], [1.526, 3.075, 7.128], [8.261, 9.441, 5.397], [10.232, 1.568, 10.503], [1.726, 1.472, 7.063], [9.786, 6.882, 11.926], [0.518, 7.926, 11.826], [8.939, 3.014, 6.043], [4.393, 4.19, 7.07], [9.164, 0.213, 7.52], [5.529, 4.785, 6.012], [3.806, 2.321, 13.257], [5.599, 0.946, 6.225], [9.341, 0.075, 5.902], [0.243, 9.078, 12.925], [7.541, 5.536, 7.581], [2.897, 3.779, 6.464], [2.338, 1.687, 15.402], [0.413, 10.182, 5.64], [8.28, 0.438, 8.84], [1.932, 7.211, 12.252], [4.138, 5.215, 8.303], [7.196, 8.347, 6.029], [1.62, 5.248, 10.647], [7.352, 7.988, 11.796], [0.737, 0.646, 9.658], [0.173, 0.181, 13.072], [1.421, 9.704, 9.498], [5.509, 3.735, 11.856], [1.435, 9.415, 7.88], [3.192, 10.084, 5.992], [8.231, 4.339, 5.34], [9.806, 0.755, 11.818], [5.116, 2.912, 7.766], [6.744, 0.899, 8.555], [8.352, 6.669, 9.782], [7.1, 5.345, 6.022], [7.702, 2.66, 7.067], [7.386, 6.855, 8.525], [2.867, 9.925, 10.22], [7.171, 6.848, 5.341], [1.712, 3.686, 10.242], [4.37, 6.467, 9.277], [2.932, 1.173, 13.963], [7.838, 2.924, 12.996], [4.185, 9.279, 9.556], [8.253, 6.68, 11.409], [6.968, 9.448, 11.164], [1.708, 10.411, 6.624], [7.702, 8.119, 7.558], [9.097, 1.572, 5.251], [3.957, 3.493, 12.17], [3.142, 4.811, 12.788], [4.488, 10.1, 8.221], [6.295, 1.896, 7.364], [0.632, 8.548, 10.322], [1.654, 0.811, 13.018], [5.653, 8.899, 6.047], [4.717, 10.113, 6.612], [10.487, 3.394, 6.554], [3.124, 3.113, 10.813], [2.69, 5.914, 11.668], [3.566, 7.842, 9.028], [4.479, 6.061, 23.909], [8.724, 6.07, 20.07], [2.31, 7.727, 19.872], [5.918, 9.564, 22.382], [9.993, 2.75, 18.464], [0.916, 4.363, 18.228], [9.418, 9.545, 16.542], [7.65, 0.839, 19.831], [2.749, 10.388, 16.407], [2.743, 6.202, 16.136], [3.755, 0.906, 18.091], [6.217, 6.051, 20.247], [2.037, 6.063, 23.858], [0.667, 2.563, 22.377], [9.73, 9.563, 23.909], [4.803, 0.814, 22.091], [3.538, 3.885, 17.921], [4.954, 2.572, 18.608], [0.942, 9.594, 20.246], [10.052, 7.813, 22.094], [5.129, 9.694, 18.519], [4.804, 7.812, 22.095], [6.194, 8.014, 18.294], [10.053, 4.314, 22.093], [10.147, 9.552, 18.563], [2.037, 2.563, 23.85], [7.314, 7.219, 15.607], [8.583, 4.312, 23.486], [5.92, 2.563, 22.387], [7.415, 4.419, 19.747], [9.73, 6.062, 23.908], [7.464, 7.764, 19.813], [1.539, 9.052, 15.749], [4.803, 4.312, 22.094], [2.079, 0.811, 21.895], [8.948, 7.747, 18.266], [0.668, 6.064, 22.383], [2.037, 9.567, 23.855], [3.331, 4.31, 23.483], [7.288, 2.566, 23.865], [7.331, 4.308, 21.902], [6.207, 9.636, 20.303], [2.425, 4.303, 19.628], [10.142, 6.058, 18.632], [7.331, 0.818, 21.902], [9.136, 0.849, 18.33], [7.33, 7.813, 21.901], [4.478, 9.562, 23.906], [3.331, 0.811, 23.48], [8.64, 2.681, 19.958], [5.917, 6.062, 22.384], [6.275, 4.063, 18.042], [3.332, 7.811, 23.484], [7.288, 9.566, 23.855], [9.69, 2.506, 16.44], [2.081, 4.314, 21.896], [0.937, 2.407, 19.999], [8.582, 7.812, 23.485], [9.731, 2.561, 23.906], [10.052, 0.812, 22.091], [9.678, 0.708, 14.219], [3.38, 6.136, 19.457], [4.478, 2.56, 23.909], [3.489, 2.548, 20.07], [1.271, 0.353, 17.989], [2.315, 0.792, 19.716], [7.288, 6.064, 23.857], [6.15, 2.619, 20.264], [0.934, 6.059, 20.248], [2.08, 7.812, 21.9], [0.668, 9.563, 22.381], [8.584, 0.812, 23.485], [8.697, 9.544, 19.996], [9.013, 0.804, 16.051], [7.953, 4.496, 15.842], [1.925, 4.02, 15.986], [8.888, 4.489, 18.167], [7.87, 1.192, 13.485], [3.471, 9.384, 19.668], [7.329, 0.768, 15.219], [3.797, 10.422, 14.466], [6.262, 4.63, 14.256], [1.074, 7.798, 18.248], [6.307, 0.872, 18.295], [1.428, 7.363, 16.317], [10.217, 6.486, 16.356], [8.801, 7.806, 16.328], [4.831, 6.124, 17.365], [5.94, 9.182, 14.765], [4.31, 9.136, 16.758]]}, "run_times": ["melt and quench of 2 cells with the learned potential PET-MAD, 64 runs (162 atoms): 2,303 to 5,479 s each on 4 vCPUs (AMD EPYC, Intel Xeon).", "r²SCAN relaxation, 128 runs (162 atoms): 106 to 926 s each on 16 vCPUs (AMD EPYC, Intel Xeon).", "HSE06 single point, 4 runs (162 atoms): 407 to 569 s each on 16 vCPUs (AMD EPYC)."]}